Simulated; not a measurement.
{"material": "amorphous Zr₀.₉La₀.₁O₁.₁₉N₀.₅₁ on GaN", "family": "amorphous insulators on GaN and silicon carbide", "design": {"channel": "GaN", "host": "Zr", "guest": "La", "share": 0.1, "nitrogen": 0.3}, "what": "one periodic stack of amorphous Zr₀.₉La₀.₁O₁.₁₉N₀.₅₁ and GaN(0001), with two interfaces", "formula": "Ga120La4Zr36H18N142O54", "method": "Quenched from the melt with the learned potential PET-MAD, and partly relaxed in r²SCAN with the channel's inner planes held. The barriers use this stack's line-up, HSE06 edges for the channel, and dielectric-dependent PBE0 edges for the vibrating glass. The channel is two mirrored halves, whose backs are capped with hydrogen and face each other across a gap.", "check_against_measurements": {"summary": "Barriers for holes were compared with 18 photoemission values from three groups, mostly of simple oxides on GaN. A change of insulator within one group's values was 0.63 eV off, against 1.03 eV for predicting no change, but among the metal oxides alone it was hardly better than predicting no change. Barriers for electrons failed the same check (1.6 eV off, no better than no change), and oxynitrides, the interface's own dipole and the other properties are unchecked.", "properties": {"barrier for holes": {"bar": "missed, with an error in a change of 0.63 eV, where 0.5 was allowed and predicting no change gives 1.03", "least_change_taken_as_resolved": "0.65 eV"}}, "failed": {"barrier for electrons": "an error in a change of 1.63 eV, against a bar of 0.50 and 1.60 for predicting no change"}}, "known_limit": "Against 12 measured cases on GaN and SiC, ten of this method's conduction edges were within about 0.8 eV, as often high as low. MgO's was about 3 eV too low, and that of an oxide of Al and Ti 1.5 eV too high. So a change in the barrier for electrons between insulators was no better than predicting none.", "caveats": ["By our own rule, a cell is partly crystallised if its cations' strongest Bragg peak is over half a perfect crystal's. Glassy ones have 0.15 to 0.4 of it, and some lie between.", "The hybrid's gaps of these glasses can miss those of real films by about 2 eV either way. Silica's is 9.9 eV against a measured 8.9 (Afanas'ev and Stesmans, 2000), and MgO's barriers on GaN are 2.3 eV for holes and 0.1 for electrons, against a measured 1.2 and 2.8 (Supardan and colleagues, 2019)."], "against_photoemission": "This very pair wasn't compared. In the check's ZrO₂ on GaN, the insulator's conduction edge over the channel's valence edge is 0.32 eV below one group's measured value, and the barrier for holes is 0.75 eV above one group's measured value. Nitrogen moves the valence edge, and this design may miss by another amount.", "quench_ps": 13.8, "partly_crystallised": false, "strongest_bragg_peak_of_the_cations": 0.243, "barriers_ev": {"electrons": 0.523, "holes": 0.071}, "r2scan_gap_at_one_k_point_ev": 2.336, "largest_force_left_ev_angstrom": 0.024, "structure_from_learned_potential": {"lattice_angstrom": [[9.567, 5.524, 0.0], [-9.567, 5.524, 0.0], [0.0, 0.0, 45.307]], "sites_fractional": [["Ga", 0.996, 0.4993, 0.6184], ["Ga", 0.1686, 0.8389, 0.6185], ["Ga", 0.999, 0.0039, 0.6213], ["Ga", 0.1671, 0.335, 0.6195], ["Ga", 0.3285, 0.6671, 0.6201], ["Ga", 0.333, 0.1683, 0.6165], ["Ga", 0.4998, 0.5049, 0.6184], ["Ga", 0.6618, 0.835, 0.6213], ["Ga", 0.5016, 0.0054, 0.6196], ["Ga", 0.6656, 0.3402, 0.6184], ["Ga", 0.8367, 0.6718, 0.6158], ["Ga", 0.8307, 0.1672, 0.6217], ["N", 0.1638, 0.6684, 0.6059], ["N", 0.3356, 0.0023, 0.6044], ["N", 0.1648, 0.1681, 0.605], ["N", 0.3309, 0.5028, 0.6052], ["N", 0.4955, 0.8343, 0.6061], ["N", 0.4994, 0.3376, 0.6043], ["N", 0.6674, 0.6727, 0.6051], ["N", 0.8295, 0.0003, 0.6066], ["N", 0.6679, 0.1722, 0.6058], ["N", 0.8333, 0.5026, 0.6038], ["N", 0.0033, 0.8409, 0.6046], ["N", 0.9986, 0.332, 0.6058], ["Ga", 0.1666, 0.6669, 0.5622], ["Ga", 0.3341, 0.0, 0.5615], ["Ga", 0.1656, 0.1666, 0.5619], ["Ga", 0.3326, 0.5002, 0.562], ["Ga", 0.4996, 0.8333, 0.5625], ["Ga", 0.5004, 0.3341, 0.5614], ["Ga", 0.6664, 0.668, 0.5619], ["Ga", 0.8327, 0.9998, 0.563], ["Ga", 0.6673, 0.1673, 0.5624], ["Ga", 0.8334, 0.4999, 0.5611], ["Ga", 0.0011, 0.8354, 0.5617], ["Ga", 0.9995, 0.3323, 0.5624], ["N", 0.0, 0.5, 0.5478], ["N", 0.1667, 0.8333, 0.5478], ["N", 0.0, 0.0, 0.5478], ["N", 0.1667, 0.3333, 0.5478], ["N", 0.3333, 0.6667, 0.5478], ["N", 0.3333, 0.1667, 0.5478], ["N", 0.5, 0.5, 0.5478], ["N", 0.6667, 0.8333, 0.5478], ["N", 0.5, 0.0, 0.5478], ["N", 0.6667, 0.3333, 0.5478], ["N", 0.8333, 0.6667, 0.5478], ["N", 0.8333, 0.1667, 0.5478], ["Ga", 0.0, 0.5, 0.5046], ["Ga", 0.1667, 0.8333, 0.5046], ["Ga", 0.0, 0.0, 0.5046], ["Ga", 0.1667, 0.3333, 0.5046], ["Ga", 0.3333, 0.6667, 0.5046], ["Ga", 0.3333, 0.1667, 0.5046], ["Ga", 0.5, 0.5, 0.5046], ["Ga", 0.6667, 0.8333, 0.5046], ["Ga", 0.5, 0.0, 0.5046], ["Ga", 0.6667, 0.3333, 0.5046], ["Ga", 0.8333, 0.6667, 0.5046], ["Ga", 0.8333, 0.1667, 0.5046], ["N", 0.1667, 0.6667, 0.4905], ["N", 0.3333, 1.0, 0.4905], ["N", 0.1667, 0.1667, 0.4905], ["N", 0.3333, 0.5, 0.4905], ["N", 0.5, 0.8333, 0.4905], ["N", 0.5, 0.3333, 0.4905], ["N", 0.6667, 0.6667, 0.4905], ["N", 0.8333, 1.0, 0.4905], ["N", 0.6667, 0.1667, 0.4905], ["N", 0.8333, 0.5, 0.4905], ["N", 0.0, 0.8333, 0.4905], ["N", 1.0, 0.3333, 0.4905], ["Ga", 0.1667, 0.6667, 0.4473], ["Ga", 0.3333, 1.0, 0.4473], ["Ga", 0.1667, 0.1667, 0.4473], ["Ga", 0.3333, 0.5, 0.4473], ["Ga", 0.5, 0.8333, 0.4473], ["Ga", 0.5, 0.3333, 0.4473], ["Ga", 0.6667, 0.6667, 0.4473], ["Ga", 0.8333, 1.0, 0.4473], ["Ga", 0.6667, 0.1667, 0.4473], ["Ga", 0.8333, 0.5, 0.4473], ["Ga", 0.0, 0.8333, 0.4473], ["Ga", 1.0, 0.3333, 0.4473], ["N", 0.0, 0.5, 0.4332], ["N", 0.1667, 0.8333, 0.4332], ["N", 0.0, 0.0, 0.4332], ["N", 0.1667, 0.3333, 0.4332], ["N", 0.3333, 0.6667, 0.4332], ["N", 0.3333, 0.1667, 0.4332], ["N", 0.5, 0.5, 0.4332], ["N", 0.6667, 0.8333, 0.4332], ["N", 0.5, 0.0, 0.4332], ["N", 0.6667, 0.3333, 0.4332], ["N", 0.8333, 0.6667, 0.4332], ["N", 0.8333, 0.1667, 0.4332], ["Ga", 0.0, 0.5, 0.39], ["Ga", 0.1667, 0.8333, 0.39], ["Ga", 0.0, 0.0, 0.39], ["Ga", 0.1667, 0.3333, 0.39], ["Ga", 0.3333, 0.6667, 0.39], ["Ga", 0.3333, 0.1667, 0.39], ["Ga", 0.5, 0.5, 0.39], ["Ga", 0.6667, 0.8333, 0.39], ["Ga", 0.5, 0.0, 0.39], ["Ga", 0.6667, 0.3333, 0.39], ["Ga", 0.8333, 0.6667, 0.39], ["Ga", 0.8333, 0.1667, 0.39], ["N", 0.1667, 0.6667, 0.3759], ["N", 0.3333, 1.0, 0.3759], ["N", 0.1667, 0.1667, 0.3759], ["N", 0.3333, 0.5, 0.3759], ["N", 0.5, 0.8333, 0.3759], ["N", 0.5, 0.3333, 0.3759], ["N", 0.6667, 0.6667, 0.3759], ["N", 0.8333, 1.0, 0.3759], ["N", 0.6667, 0.1667, 0.3759], ["N", 0.8333, 0.5, 0.3759], ["N", 0.0, 0.8333, 0.3759], ["N", 1.0, 0.3333, 0.3759], ["H", 0.3333, 1.0, 0.3533], ["H", 0.1667, 0.1667, 0.3533], ["H", 0.3333, 0.5, 0.3533], ["H", 0.5, 0.8333, 0.3533], ["H", 0.6667, 0.6667, 0.3533], ["H", 0.6667, 0.1667, 0.3533], ["H", 0.8333, 0.5, 0.3533], ["H", 0.0, 0.8333, 0.3533], ["H", 1.0, 0.3333, 0.3533], ["Ga", 0.0052, 0.4989, 0.9981], ["Ga", 0.1678, 0.8306, 0.0014], ["Ga", 0.0023, 0.0002, 0.0004], ["Ga", 0.1702, 0.3337, 0.0023], ["Ga", 0.3343, 0.6668, 0.9975], ["Ga", 0.3355, 0.1643, 0.999], ["Ga", 0.5003, 0.4978, 0.0009], ["Ga", 0.6668, 0.8314, 0.0007], ["Ga", 0.5056, 0.0014, 0.9988], ["Ga", 0.6701, 0.3316, 0.0033], ["Ga", 0.8344, 0.6668, 0.0007], ["Ga", 0.8371, 0.1666, 0.9991], ["N", 0.1688, 0.6645, 0.0136], ["N", 0.3367, 0.9986, 0.0134], ["N", 0.1702, 0.1658, 0.0145], ["N", 0.3362, 0.5032, 0.0143], ["N", 0.4997, 0.8326, 0.0134], ["N", 0.5003, 0.3315, 0.0143], ["N", 0.6665, 0.6651, 0.0141], ["N", 0.8343, 0.9979, 0.0137], ["N", 0.6707, 0.1641, 0.0149], ["N", 0.8393, 0.5009, 0.0141], ["N", 0.0017, 0.8327, 0.0144], ["N", 0.0018, 0.3331, 0.0142], ["Ga", 0.167, 0.6657, 0.0569], ["Ga", 0.3344, 0.0002, 0.057], ["Ga", 0.1673, 0.1664, 0.0575], ["Ga", 0.3339, 0.5013, 0.0574], ["Ga", 0.4994, 0.8331, 0.0568], ["Ga", 0.4994, 0.333, 0.0576], ["Ga", 0.6667, 0.6666, 0.0574], ["Ga", 0.8335, 0.0, 0.0571], ["Ga", 0.6672, 0.1654, 0.0576], ["Ga", 0.8352, 0.5006, 0.0573], ["Ga", 0.0002, 0.8333, 0.0575], ["Ga", 0.9997, 0.3335, 0.0572], ["N", 0.0, 0.5, 0.0714], ["N", 0.1667, 0.8333, 0.0714], ["N", 0.0, 0.0, 0.0714], ["N", 0.1667, 0.3333, 0.0714], ["N", 0.3333, 0.6667, 0.0714], ["N", 0.3333, 0.1667, 0.0714], ["N", 0.5, 0.5, 0.0714], ["N", 0.6667, 0.8333, 0.0714], ["N", 0.5, 0.0, 0.0714], ["N", 0.6667, 0.3333, 0.0714], ["N", 0.8333, 0.6667, 0.0714], ["N", 0.8333, 0.1667, 0.0714], ["Ga", 0.0, 0.5, 0.1146], ["Ga", 0.1667, 0.8333, 0.1146], ["Ga", 0.0, 0.0, 0.1146], ["Ga", 0.1667, 0.3333, 0.1146], ["Ga", 0.3333, 0.6667, 0.1146], ["Ga", 0.3333, 0.1667, 0.1146], ["Ga", 0.5, 0.5, 0.1146], ["Ga", 0.6667, 0.8333, 0.1146], ["Ga", 0.5, 0.0, 0.1146], ["Ga", 0.6667, 0.3333, 0.1146], ["Ga", 0.8333, 0.6667, 0.1146], ["Ga", 0.8333, 0.1667, 0.1146], ["N", 0.1667, 0.6667, 0.1288], ["N", 0.3333, 1.0, 0.1288], ["N", 0.1667, 0.1667, 0.1288], ["N", 0.3333, 0.5, 0.1288], ["N", 0.5, 0.8333, 0.1288], ["N", 0.5, 0.3333, 0.1288], ["N", 0.6667, 0.6667, 0.1288], ["N", 0.8333, 1.0, 0.1288], ["N", 0.6667, 0.1667, 0.1288], ["N", 0.8333, 0.5, 0.1288], ["N", 0.0, 0.8333, 0.1288], ["N", 1.0, 0.3333, 0.1288], ["Ga", 0.1667, 0.6667, 0.172], ["Ga", 0.3333, 1.0, 0.172], ["Ga", 0.1667, 0.1667, 0.172], ["Ga", 0.3333, 0.5, 0.172], ["Ga", 0.5, 0.8333, 0.172], ["Ga", 0.5, 0.3333, 0.172], ["Ga", 0.6667, 0.6667, 0.172], ["Ga", 0.8333, 1.0, 0.172], ["Ga", 0.6667, 0.1667, 0.172], ["Ga", 0.8333, 0.5, 0.172], ["Ga", 0.0, 0.8333, 0.172], ["Ga", 1.0, 0.3333, 0.172], ["N", 0.0, 0.5, 0.1861], ["N", 0.1667, 0.8333, 0.1861], ["N", 0.0, 0.0, 0.1861], ["N", 0.1667, 0.3333, 0.1861], ["N", 0.3333, 0.6667, 0.1861], ["N", 0.3333, 0.1667, 0.1861], ["N", 0.5, 0.5, 0.1861], ["N", 0.6667, 0.8333, 0.1861], ["N", 0.5, 0.0, 0.1861], ["N", 0.6667, 0.3333, 0.1861], ["N", 0.8333, 0.6667, 0.1861], ["N", 0.8333, 0.1667, 0.1861], ["Ga", 0.0, 0.5, 0.2293], ["Ga", 0.1667, 0.8333, 0.2293], ["Ga", 0.0, 0.0, 0.2293], ["Ga", 0.1667, 0.3333, 0.2293], ["Ga", 0.3333, 0.6667, 0.2293], ["Ga", 0.3333, 0.1667, 0.2293], ["Ga", 0.5, 0.5, 0.2293], ["Ga", 0.6667, 0.8333, 0.2293], ["Ga", 0.5, 0.0, 0.2293], ["Ga", 0.6667, 0.3333, 0.2293], ["Ga", 0.8333, 0.6667, 0.2293], ["Ga", 0.8333, 0.1667, 0.2293], ["N", 0.1667, 0.6667, 0.2434], ["N", 0.3333, 1.0, 0.2434], ["N", 0.1667, 0.1667, 0.2434], ["N", 0.3333, 0.5, 0.2434], ["N", 0.5, 0.8333, 0.2434], ["N", 0.5, 0.3333, 0.2434], ["N", 0.6667, 0.6667, 0.2434], ["N", 0.8333, 1.0, 0.2434], ["N", 0.6667, 0.1667, 0.2434], ["N", 0.8333, 0.5, 0.2434], ["N", 0.0, 0.8333, 0.2434], ["N", 1.0, 0.3333, 0.2434], ["H", 0.3333, 1.0, 0.2659], ["H", 0.1667, 0.1667, 0.2659], ["H", 0.3333, 0.5, 0.2659], ["H", 0.5, 0.8333, 0.2659], ["H", 0.6667, 0.6667, 0.2659], ["H", 0.6667, 0.1667, 0.2659], ["H", 0.8333, 0.5, 0.2659], ["H", 0.0, 0.8333, 0.2659], ["H", 1.0, 0.3333, 0.2659], ["O", 0.0896, 0.1238, 0.7843], ["Zr", 0.3881, 0.7913, 0.8685], ["Zr", 0.809, 0.3294, 0.6859], ["Zr", 0.248, 0.4422, 0.8709], ["Zr", 0.3473, 0.3224, 0.6835], ["O", 0.8296, 0.9803, 0.9029], ["N", 0.3406, 0.1591, 0.9561], ["O", 0.8208, 0.7415, 0.7103], ["O", 0.986, 0.3691, 0.7106], ["O", 0.9962, 0.6811, 0.8439], ["O", 0.1787, 0.3357, 0.9612], ["O", 0.6995, 0.1753, 0.7164], ["O", 0.5325, 0.1818, 0.8594], ["O", 0.9382, 0.9233, 0.8453], ["O", 0.1666, 0.8265, 0.9589], ["Zr", 0.9597, 0.7787, 0.8747], ["O", 0.854, 0.6781, 0.6567], ["N", 0.3005, 0.6006, 0.7228], ["Zr", 0.3251, 0.3257, 0.9353], ["O", 0.4056, 0.6035, 0.848], ["O", 0.1004, 0.8987, 0.7798], ["N", 0.981, 0.6371, 0.9043], ["O", 0.2079, 0.7247, 0.771], ["Zr", 0.7046, 0.0043, 0.9335], ["Zr", 0.0083, 0.8479, 0.6837], ["O", 0.3445, 0.1701, 0.6575], ["O", 0.2726, 0.7561, 0.8293], ["N", 0.4554, 0.9736, 0.7823], ["N", 0.7912, 0.9853, 0.777], ["Zr", 0.9772, 0.5011, 0.8686], ["Zr", 0.1316, 0.5606, 0.6927], ["O", 0.4135, 0.4877, 0.9031], ["O", 0.7469, 0.6946, 0.8775], ["La", 0.5512, 0.2259, 0.8075], ["O", 0.6786, 0.7844, 0.8215], ["N", 0.1949, 0.2661, 0.7207], ["Zr", 0.4021, 0.8079, 0.7475], ["N", 0.933, 0.3143, 0.8912], ["Zr", 0.4881, 0.6615, 0.9351], ["O", 0.8322, 0.7648, 0.7713], ["Zr", 0.6163, 0.9422, 0.8043], ["N", 0.0141, 0.5003, 0.9545], ["Zr", 0.2627, 0.8949, 0.8011], ["N", 0.2813, 0.4489, 0.7914], ["O", 0.6475, 0.8226, 0.9587], ["Zr", 0.183, 0.5627, 0.8017], ["Zr", 0.7597, 0.8541, 0.7391], ["O", 0.506, 0.0186, 0.6609], ["Zr", 0.6393, 0.9979, 0.6914], ["O", 0.6979, 0.3518, 0.7686], ["Zr", 0.1815, 0.6888, 0.9294], ["O", 0.4699, 0.7354, 0.7835], ["O", 0.7852, 0.3867, 0.8512], ["Zr", 0.7121, 0.8652, 0.8654], ["O", 0.9841, 0.4813, 0.6593], ["O", 0.822, 0.6529, 0.9603], ["O", 0.845, 0.0827, 0.8518], ["O", 0.1115, 0.4734, 0.8414], ["La", 0.9649, 0.66, 0.7551], ["O", 0.5393, 0.0282, 0.9578], ["O", 0.4018, 0.2283, 0.9028], ["N", 0.4911, 0.4889, 0.7136], ["Zr", 0.5086, 0.5936, 0.8064], ["Zr", 0.3383, 0.0187, 0.6875], ["O", 0.0046, 0.4658, 0.7803], ["Zr", 0.02, 0.1139, 0.8761], ["O", 0.6216, 0.8289, 0.6625], ["N", 0.3333, 0.6721, 0.9546], ["O", 0.7185, 0.1599, 0.8106], ["O", 0.8522, 0.034, 0.7158], ["Zr", 0.4683, 0.6578, 0.6881], ["N", 0.5729, 0.9356, 0.85], ["Zr", 0.2056, 0.1097, 0.7459], ["O", 0.18, 0.8631, 0.6597], ["Zr", 0.9215, 0.9282, 0.7991], ["O", 0.547, 0.7939, 0.8995], ["N", 0.0016, 0.0109, 0.6636], ["N", 0.1085, 0.9878, 0.8925], ["O", 0.1483, 0.2737, 0.9082], ["Zr", 0.8389, 0.5139, 0.9383], ["La", 0.8433, 0.2405, 0.7625], ["Zr", 0.0088, 0.3197, 0.9343], ["O", 0.6796, 0.3835, 0.9107], ["O", 0.4797, 0.4046, 0.8252], ["Zr", 0.7322, 0.1813, 0.8636], ["O", 0.6828, 0.3781, 0.6594], ["Zr", 1.0, 0.1696, 0.6864], ["O", 0.4302, 0.9378, 0.7135], ["Zr", 0.2625, 0.2621, 0.8084], ["O", 0.3074, 0.6481, 0.6623], ["N", 0.5018, 0.5129, 0.6601], ["Zr", 0.321, 0.0634, 0.873], ["Zr", 0.557, 0.3662, 0.7425], ["O", 0.6436, 0.1123, 0.9056], ["O", 0.1762, 0.3261, 0.6616], ["N", 0.1608, 0.9587, 0.7145], ["Zr", 0.1584, 0.9831, 0.9376], ["O", 0.4803, 0.4922, 0.959], ["N", 0.3114, 0.8945, 0.8949], ["Zr", 0.6915, 0.5522, 0.6829], ["O", 0.2211, 0.5964, 0.8936], ["O", 0.2913, 0.0621, 0.8276], ["La", 0.5928, 0.4397, 0.8726], ["O", 0.6755, 0.3294, 0.9627], ["O", 0.0217, 0.9974, 0.96], ["Zr", 0.544, 0.191, 0.933], ["O", 0.0554, 0.6692, 0.7092], ["N", 0.5758, 0.8164, 0.7216], ["O", 0.418, 0.2091, 0.7121], ["N", 0.378, 0.2364, 0.7711], ["O", 0.7403, 0.4527, 0.7141], ["N", 0.1894, 0.2529, 0.8508], ["Zr", 0.3315, 0.4543, 0.7448], ["N", 0.8217, 0.1646, 0.6644], ["O", 0.5433, 0.5244, 0.7682], ["N", 0.8521, 0.1633, 0.957]]}, "structure_after_r2scan": {"lattice_angstrom": [[9.567, 5.524, 0.0], [-9.567, 5.524, 0.0], [0.0, 0.0, 45.307]], "sites_fractional": [["Ga", 0.9962, 0.4993, 0.6187], ["Ga", 0.1677, 0.8388, 0.619], ["Ga", 0.9983, 0.0038, 0.6213], ["Ga", 0.167, 0.3348, 0.6192], ["Ga", 0.3283, 0.6668, 0.6203], ["Ga", 0.3326, 0.1682, 0.6166], ["Ga", 0.5003, 0.5053, 0.6186], ["Ga", 0.6618, 0.8353, 0.6212], ["Ga", 0.5003, 0.0045, 0.6195], ["Ga", 0.6656, 0.3398, 0.6185], ["Ga", 0.8371, 0.6715, 0.616], ["Ga", 0.8301, 0.1671, 0.6218], ["N", 0.1637, 0.6687, 0.606], ["N", 0.3345, 0.0019, 0.6044], ["N", 0.1647, 0.1681, 0.6048], ["N", 0.331, 0.503, 0.6051], ["N", 0.4952, 0.8341, 0.606], ["N", 0.4995, 0.3375, 0.6043], ["N", 0.6681, 0.6732, 0.6051], ["N", 0.829, 0.0005, 0.6064], ["N", 0.667, 0.1717, 0.6058], ["N", 0.8336, 0.5024, 0.6037], ["N", 0.0032, 0.8407, 0.6046], ["N", 0.9986, 0.3323, 0.6058], ["Ga", 0.1665, 0.667, 0.5624], ["Ga", 0.3338, 0.9999, 0.5616], ["Ga", 0.1656, 0.1665, 0.562], ["Ga", 0.3327, 0.5003, 0.5621], ["Ga", 0.4995, 0.8332, 0.5626], ["Ga", 0.5004, 0.3342, 0.5616], ["Ga", 0.6666, 0.6682, 0.562], ["Ga", 0.8326, 0.9999, 0.563], ["Ga", 0.6673, 0.1673, 0.5625], ["Ga", 0.8335, 0.4999, 0.5613], ["Ga", 0.0012, 0.8355, 0.5618], ["Ga", 0.9995, 0.3324, 0.5625], ["N", 0.0, 0.5, 0.5478], ["N", 0.1667, 0.8333, 0.5478], ["N", 0.0, 0.0, 0.5478], ["N", 0.1667, 0.3333, 0.5478], ["N", 0.3333, 0.6667, 0.5478], ["N", 0.3333, 0.1667, 0.5478], ["N", 0.5, 0.5, 0.5478], ["N", 0.6667, 0.8333, 0.5478], ["N", 0.5, 0.0, 0.5478], ["N", 0.6667, 0.3333, 0.5478], ["N", 0.8333, 0.6667, 0.5478], ["N", 0.8333, 0.1667, 0.5478], ["Ga", 0.0, 0.5, 0.5046], ["Ga", 0.1667, 0.8333, 0.5046], ["Ga", 0.0, 0.0, 0.5046], ["Ga", 0.1667, 0.3333, 0.5046], ["Ga", 0.3333, 0.6667, 0.5046], ["Ga", 0.3333, 0.1667, 0.5046], ["Ga", 0.5, 0.5, 0.5046], ["Ga", 0.6667, 0.8333, 0.5046], ["Ga", 0.5, 0.0, 0.5046], ["Ga", 0.6667, 0.3333, 0.5046], ["Ga", 0.8333, 0.6667, 0.5046], ["Ga", 0.8333, 0.1667, 0.5046], ["N", 0.1667, 0.6667, 0.4905], ["N", 0.3333, 1.0, 0.4905], ["N", 0.1667, 0.1667, 0.4905], ["N", 0.3333, 0.5, 0.4905], ["N", 0.5, 0.8333, 0.4905], ["N", 0.5, 0.3333, 0.4905], ["N", 0.6667, 0.6667, 0.4905], ["N", 0.8333, 1.0, 0.4905], ["N", 0.6667, 0.1667, 0.4905], ["N", 0.8333, 0.5, 0.4905], ["N", 0.0, 0.8333, 0.4905], ["N", 1.0, 0.3333, 0.4905], ["Ga", 0.1667, 0.6667, 0.4473], ["Ga", 0.3333, 1.0, 0.4473], ["Ga", 0.1667, 0.1667, 0.4473], ["Ga", 0.3333, 0.5, 0.4473], ["Ga", 0.5, 0.8333, 0.4473], ["Ga", 0.5, 0.3333, 0.4473], ["Ga", 0.6667, 0.6667, 0.4473], ["Ga", 0.8333, 1.0, 0.4473], ["Ga", 0.6667, 0.1667, 0.4473], ["Ga", 0.8333, 0.5, 0.4473], ["Ga", 0.0, 0.8333, 0.4473], ["Ga", 1.0, 0.3333, 0.4473], ["N", 0.0, 0.5, 0.4332], ["N", 0.1667, 0.8333, 0.4332], ["N", 0.0, 0.0, 0.4332], ["N", 0.1667, 0.3333, 0.4332], ["N", 0.3333, 0.6667, 0.4332], ["N", 0.3333, 0.1667, 0.4332], ["N", 0.5, 0.5, 0.4332], ["N", 0.6667, 0.8333, 0.4332], ["N", 0.5, 0.0, 0.4332], ["N", 0.6667, 0.3333, 0.4332], ["N", 0.8333, 0.6667, 0.4332], ["N", 0.8333, 0.1667, 0.4332], ["Ga", 0.0, 0.5, 0.39], ["Ga", 0.1667, 0.8333, 0.39], ["Ga", 0.0, 0.0, 0.39], ["Ga", 0.1667, 0.3333, 0.39], ["Ga", 0.3333, 0.6667, 0.39], ["Ga", 0.3333, 0.1667, 0.39], ["Ga", 0.5, 0.5, 0.39], ["Ga", 0.6667, 0.8333, 0.39], ["Ga", 0.5, 0.0, 0.39], ["Ga", 0.6667, 0.3333, 0.39], ["Ga", 0.8333, 0.6667, 0.39], ["Ga", 0.8333, 0.1667, 0.39], ["N", 0.1667, 0.6667, 0.3759], ["N", 0.3333, 1.0, 0.3759], ["N", 0.1667, 0.1667, 0.3759], ["N", 0.3333, 0.5, 0.3759], ["N", 0.5, 0.8333, 0.3759], ["N", 0.5, 0.3333, 0.3759], ["N", 0.6667, 0.6667, 0.3759], ["N", 0.8333, 1.0, 0.3759], ["N", 0.6667, 0.1667, 0.3759], ["N", 0.8333, 0.5, 0.3759], ["N", 0.0, 0.8333, 0.3759], ["N", 1.0, 0.3333, 0.3759], ["H", 0.3333, 1.0, 0.3533], ["H", 0.1667, 0.1667, 0.3533], ["H", 0.3333, 0.5, 0.3533], ["H", 0.5, 0.8333, 0.3533], ["H", 0.6667, 0.6667, 0.3533], ["H", 0.6667, 0.1667, 0.3533], ["H", 0.8333, 0.5, 0.3533], ["H", 0.0, 0.8333, 0.3533], ["H", 1.0, 0.3333, 0.3533], ["Ga", 0.0037, 0.497, 0.998], ["Ga", 0.1671, 0.829, 0.0013], ["Ga", 0.0016, 0.9984, 0.0001], ["Ga", 0.1688, 0.3318, 0.0022], ["Ga", 0.3333, 0.6648, 0.9974], ["Ga", 0.3341, 0.1625, 0.9989], ["Ga", 0.499, 0.4957, 0.0009], ["Ga", 0.6655, 0.8296, 0.0007], ["Ga", 0.5042, 0.9997, 0.9989], ["Ga", 0.6686, 0.3296, 0.0032], ["Ga", 0.8331, 0.665, 0.0004], ["Ga", 0.8354, 0.1646, 0.9989], ["N", 0.1678, 0.663, 0.0137], ["N", 0.3357, 0.9969, 0.0136], ["N", 0.1689, 0.1641, 0.0146], ["N", 0.3351, 0.5011, 0.0144], ["N", 0.4989, 0.8312, 0.0135], ["N", 0.4994, 0.33, 0.0145], ["N", 0.6654, 0.6634, 0.0141], ["N", 0.8337, 0.9961, 0.0137], ["N", 0.6696, 0.1626, 0.015], ["N", 0.838, 0.4992, 0.0142], ["N", 0.0008, 0.8308, 0.0143], ["N", 0.0007, 0.3314, 0.0142], ["Ga", 0.1669, 0.6655, 0.0568], ["Ga", 0.3343, 0.0001, 0.0569], ["Ga", 0.1672, 0.1662, 0.0574], ["Ga", 0.3337, 0.5011, 0.0573], ["Ga", 0.4991, 0.833, 0.0567], ["Ga", 0.4992, 0.3327, 0.0575], ["Ga", 0.6665, 0.6664, 0.0573], ["Ga", 0.8335, 0.9999, 0.057], ["Ga", 0.6671, 0.1652, 0.0575], ["Ga", 0.8351, 0.5005, 0.0572], ["Ga", 0.0001, 0.8331, 0.0573], ["Ga", 0.9995, 0.3333, 0.0571], ["N", 0.0, 0.5, 0.0714], ["N", 0.1667, 0.8333, 0.0714], ["N", 0.0, 0.0, 0.0714], ["N", 0.1667, 0.3333, 0.0714], ["N", 0.3333, 0.6667, 0.0714], ["N", 0.3333, 0.1667, 0.0714], ["N", 0.5, 0.5, 0.0714], ["N", 0.6667, 0.8333, 0.0714], ["N", 0.5, 0.0, 0.0714], ["N", 0.6667, 0.3333, 0.0714], ["N", 0.8333, 0.6667, 0.0714], ["N", 0.8333, 0.1667, 0.0714], ["Ga", 0.0, 0.5, 0.1146], ["Ga", 0.1667, 0.8333, 0.1146], ["Ga", 0.0, 0.0, 0.1146], ["Ga", 0.1667, 0.3333, 0.1146], ["Ga", 0.3333, 0.6667, 0.1146], ["Ga", 0.3333, 0.1667, 0.1146], ["Ga", 0.5, 0.5, 0.1146], ["Ga", 0.6667, 0.8333, 0.1146], ["Ga", 0.5, 0.0, 0.1146], ["Ga", 0.6667, 0.3333, 0.1146], ["Ga", 0.8333, 0.6667, 0.1146], ["Ga", 0.8333, 0.1667, 0.1146], ["N", 0.1667, 0.6667, 0.1288], ["N", 0.3333, 1.0, 0.1288], ["N", 0.1667, 0.1667, 0.1288], ["N", 0.3333, 0.5, 0.1288], ["N", 0.5, 0.8333, 0.1288], ["N", 0.5, 0.3333, 0.1288], ["N", 0.6667, 0.6667, 0.1288], ["N", 0.8333, 1.0, 0.1288], ["N", 0.6667, 0.1667, 0.1288], ["N", 0.8333, 0.5, 0.1288], ["N", 0.0, 0.8333, 0.1288], ["N", 1.0, 0.3333, 0.1288], ["Ga", 0.1667, 0.6667, 0.172], ["Ga", 0.3333, 1.0, 0.172], ["Ga", 0.1667, 0.1667, 0.172], ["Ga", 0.3333, 0.5, 0.172], ["Ga", 0.5, 0.8333, 0.172], ["Ga", 0.5, 0.3333, 0.172], ["Ga", 0.6667, 0.6667, 0.172], ["Ga", 0.8333, 1.0, 0.172], ["Ga", 0.6667, 0.1667, 0.172], ["Ga", 0.8333, 0.5, 0.172], ["Ga", 0.0, 0.8333, 0.172], ["Ga", 1.0, 0.3333, 0.172], ["N", 0.0, 0.5, 0.1861], ["N", 0.1667, 0.8333, 0.1861], ["N", 0.0, 0.0, 0.1861], ["N", 0.1667, 0.3333, 0.1861], ["N", 0.3333, 0.6667, 0.1861], ["N", 0.3333, 0.1667, 0.1861], ["N", 0.5, 0.5, 0.1861], ["N", 0.6667, 0.8333, 0.1861], ["N", 0.5, 0.0, 0.1861], ["N", 0.6667, 0.3333, 0.1861], ["N", 0.8333, 0.6667, 0.1861], ["N", 0.8333, 0.1667, 0.1861], ["Ga", 0.0, 0.5, 0.2293], ["Ga", 0.1667, 0.8333, 0.2293], ["Ga", 0.0, 0.0, 0.2293], ["Ga", 0.1667, 0.3333, 0.2293], ["Ga", 0.3333, 0.6667, 0.2293], ["Ga", 0.3333, 0.1667, 0.2293], ["Ga", 0.5, 0.5, 0.2293], ["Ga", 0.6667, 0.8333, 0.2293], ["Ga", 0.5, 0.0, 0.2293], ["Ga", 0.6667, 0.3333, 0.2293], ["Ga", 0.8333, 0.6667, 0.2293], ["Ga", 0.8333, 0.1667, 0.2293], ["N", 0.1667, 0.6667, 0.2434], ["N", 0.3333, 1.0, 0.2434], ["N", 0.1667, 0.1667, 0.2434], ["N", 0.3333, 0.5, 0.2434], ["N", 0.5, 0.8333, 0.2434], ["N", 0.5, 0.3333, 0.2434], ["N", 0.6667, 0.6667, 0.2434], ["N", 0.8333, 1.0, 0.2434], ["N", 0.6667, 0.1667, 0.2434], ["N", 0.8333, 0.5, 0.2434], ["N", 0.0, 0.8333, 0.2434], ["N", 1.0, 0.3333, 0.2434], ["H", 0.3333, 1.0, 0.2659], ["H", 0.1667, 0.1667, 0.2659], ["H", 0.3333, 0.5, 0.2659], ["H", 0.5, 0.8333, 0.2659], ["H", 0.6667, 0.6667, 0.2659], ["H", 0.6667, 0.1667, 0.2659], ["H", 0.8333, 0.5, 0.2659], ["H", 0.0, 0.8333, 0.2659], ["H", 1.0, 0.3333, 0.2659], ["O", 0.0882, 0.1117, 0.7836], ["Zr", 0.3845, 0.787, 0.8694], ["Zr", 0.8101, 0.3315, 0.6863], ["Zr", 0.2456, 0.4378, 0.8707], ["Zr", 0.3457, 0.3239, 0.683], ["O", 0.8256, 0.9751, 0.9034], ["N", 0.3386, 0.156, 0.9563], ["O", 0.8135, 0.7417, 0.709], ["O", 0.9859, 0.3721, 0.7108], ["O", 0.9902, 0.674, 0.845], ["O", 0.1737, 0.3293, 0.9614], ["O", 0.6994, 0.1742, 0.716], ["O", 0.5286, 0.1774, 0.8597], ["O", 0.9335, 0.9164, 0.8464], ["O", 0.1668, 0.8224, 0.9592], ["Zr", 0.9538, 0.7719, 0.8757], ["O", 0.8554, 0.677, 0.6565], ["N", 0.3029, 0.6045, 0.7223], ["Zr", 0.3202, 0.3205, 0.9352], ["O", 0.4054, 0.5979, 0.8483], ["O", 0.0781, 0.8679, 0.7856], ["N", 0.9786, 0.6324, 0.905], ["O", 0.2063, 0.7201, 0.7712], ["Zr", 0.6999, 0.998, 0.9335], ["Zr", 0.0035, 0.8465, 0.6843], ["O", 0.3431, 0.1705, 0.6573], ["O", 0.2704, 0.7504, 0.83], ["N", 0.4532, 0.9691, 0.7825], ["N", 0.7883, 0.9827, 0.7776], ["Zr", 0.9728, 0.4961, 0.8686], ["Zr", 0.1317, 0.5638, 0.6931], ["O", 0.4109, 0.4825, 0.9033], ["O", 0.7406, 0.6869, 0.8784], ["La", 0.5475, 0.2199, 0.8075], ["O", 0.6796, 0.7792, 0.8213], ["N", 0.1958, 0.2731, 0.7202], ["Zr", 0.4021, 0.8108, 0.7479], ["N", 0.9254, 0.3097, 0.8918], ["Zr", 0.4861, 0.6558, 0.9353], ["O", 0.8241, 0.758, 0.7702], ["Zr", 0.6115, 0.9367, 0.8048], ["N", 0.0102, 0.4956, 0.9547], ["Zr", 0.2571, 0.8858, 0.8021], ["N", 0.2783, 0.4433, 0.7915], ["O", 0.6434, 0.818, 0.9591], ["Zr", 0.1797, 0.5564, 0.8019], ["Zr", 0.7589, 0.8567, 0.7393], ["O", 0.5005, 0.0162, 0.6605], ["Zr", 0.6333, 0.9979, 0.6907], ["O", 0.6948, 0.347, 0.7683], ["Zr", 0.1759, 0.6804, 0.9301], ["O", 0.4689, 0.7295, 0.7829], ["O", 0.7826, 0.381, 0.851], ["Zr", 0.7093, 0.8597, 0.8659], ["O", 0.9851, 0.4815, 0.6594], ["O", 0.818, 0.6478, 0.9603], ["O", 0.8405, 0.076, 0.8523], ["O", 0.1087, 0.4687, 0.8418], ["La", 0.9566, 0.6472, 0.7566], ["O", 0.5353, 0.0238, 0.9581], ["O", 0.3976, 0.223, 0.9031], ["N", 0.4882, 0.4904, 0.7135], ["Zr", 0.5073, 0.5891, 0.8065], ["Zr", 0.3348, 0.0188, 0.6878], ["O", 0.0011, 0.4595, 0.7804], ["Zr", 0.0171, 0.1073, 0.876], ["O", 0.6213, 0.8305, 0.6621], ["N", 0.3297, 0.6637, 0.9549], ["O", 0.7142, 0.1531, 0.8115], ["O", 0.865, 0.0399, 0.7175], ["Zr", 0.4686, 0.6601, 0.6882], ["N", 0.5695, 0.9281, 0.8504], ["Zr", 0.2043, 0.1171, 0.7445], ["O", 0.1764, 0.8629, 0.66], ["Zr", 0.9142, 0.9147, 0.7998], ["O", 0.5436, 0.7897, 0.9002], ["N", 0.9972, 0.0093, 0.6631], ["N", 0.1051, 0.9837, 0.8929], ["O", 0.1449, 0.2714, 0.9077], ["Zr", 0.8337, 0.508, 0.9383], ["La", 0.84, 0.2328, 0.7626], ["Zr", 0.0041, 0.3139, 0.9345], ["O", 0.6765, 0.3767, 0.9105], ["O", 0.4763, 0.3986, 0.8251], ["Zr", 0.7281, 0.1766, 0.8637], ["O", 0.6841, 0.3775, 0.6591], ["Zr", 0.998, 0.1686, 0.6861], ["O", 0.4272, 0.9395, 0.7135], ["Zr", 0.2582, 0.2549, 0.8084], ["O", 0.307, 0.6473, 0.6621], ["N", 0.5032, 0.5131, 0.6601], ["Zr", 0.3178, 0.06, 0.8728], ["Zr", 0.5545, 0.365, 0.7429], ["O", 0.6381, 0.105, 0.9058], ["O", 0.1755, 0.3245, 0.6609], ["N", 0.1569, 0.9595, 0.7148], ["Zr", 0.1588, 0.9785, 0.9373], ["O", 0.4766, 0.4862, 0.9593], ["N", 0.3088, 0.8925, 0.895], ["Zr", 0.6919, 0.5522, 0.6827], ["O", 0.218, 0.5925, 0.8938], ["O", 0.2896, 0.058, 0.8273], ["La", 0.5859, 0.4344, 0.8728], ["O", 0.6727, 0.325, 0.9628], ["O", 0.0226, 0.9933, 0.9599], ["Zr", 0.5415, 0.1865, 0.9328], ["O", 0.0496, 0.6676, 0.7097], ["N", 0.5766, 0.8228, 0.7211], ["O", 0.414, 0.2096, 0.7118], ["N", 0.3754, 0.2341, 0.7706], ["O", 0.7376, 0.4518, 0.7141], ["N", 0.1855, 0.2476, 0.8507], ["Zr", 0.332, 0.4584, 0.7446], ["N", 0.8204, 0.1648, 0.6644], ["O", 0.543, 0.5192, 0.7687], ["N", 0.8471, 0.1588, 0.9571]]}, "definitions": "The barrier for holes is the channel's valence edge less the insulator's, and that for electrons is the insulator's conduction edge less the channel's. By our own rule, the glass's valence edge passes over one filled level for every 20 anions, which in oxides usually puts it 0.2 to 0.7 eV under the highest, and with nitrogen can put it further. Its conduction edge passes over up to as many empty levels that are spread over fewer than ten atoms.", "run_times": ["r²SCAN and HSE06 on the channel's crystal (4 atoms): 11 s on 16 vCPUs (Intel Xeon).", "melt, quench and vibrations of the glass with PET-MAD, 6 runs (105 atoms): 1,025 to 2,297 s each on 4 vCPUs (AMD EPYC, Intel Xeon).", "r²SCAN relaxation of the glass in the DFT code, 6 runs (105 atoms): 281 to 711 s each on 16 vCPUs (AMD EPYC, Intel Xeon).", "levels of the glass in the DFT code, once with HSE06 and twice with dielectric-dependent PBE0, 6 runs (105 atoms): 314 to 568 s each on 16 vCPUs (AMD EPYC, Intel Xeon).", "melt and quench of the insulator on the channel with PET-MAD, 10 runs (284 atoms): 699 to 1,599 s each on 16 vCPUs (AMD EPYC, Intel Xeon).", "r²SCAN relaxation of the stack in the DFT code, 10 runs (374 atoms): 461 to 2,555 s each on 16 vCPUs (AMD EPYC, Intel Xeon)."]}